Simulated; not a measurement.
{"formula": "Zn4Si2O7(OH)2·H2O", "space_group": "Imm2", "property": "the elastic constants, and the bulk, shear and Young's moduli", "method": {"name": "small strains, starting from the crystal as relaxed in BEEF-vdW", "program": "VASP 6.6.1", "run_in": "BEEF-vdW", "as_run": ["VASP strained the relaxed crystal, in BEEF-vdW."], "in_general": "The cell is strained slightly along each independent direction, its atoms are relaxed, and the elastic constants are read from the stresses, in the ground state's own method and magnetic order. The moduli are Hill's means for a dense polycrystal at 0 K. They say how a perfect crystal gives at first, and nothing of when it yields or breaks. Our DFT code, VASP or ABINIT gives the forces and stresses, and our own scripts fit the constants to them. Outside our DFT code they also relax the atoms, and they correct VASP's stress for its cutoff."}, "notes": ["VASP strained the relaxed crystal, in BEEF-vdW."], "values": {"bulk_modulus_in_GPa": 77, "shear_modulus_in_GPa": 26, "Young's_modulus_in_GPa": 70}, "structure": {"cell": {"a": 8.577, "b": 10.841, "c": 5.219}, "sites": [["Zn", "8e", 0.201, 0.1646, 0], ["H", "4c", 0.3719, 0, 0.1674], ["H", "4c", 0.4125, 0, 0.6444], ["Si", "4d", 0, 0.147, 0.5062], ["O", "2a", 0, 0, 0.5823], ["O", "2b", 0, 0.5, 0.0272], ["O", "4c", 0.2991, 0, 0.0265], ["O", "4d", 0, 0.1697, 0.1965], ["O", "8e", 0.158, 0.2054, 0.6355]], "relaxed_in": "BEEF-vdW", "starting_structure": "a measured one from the Crystallography Open Database"}, "notes_on_the_results": {"notes": ["Elastic constants in GPa (atoms relaxed under strains of about 1%, x along a and y in the plane of a and b): C₁₁ = 107, C₁₂ = 74.8, C₁₃ = 49.6, C₂₂ = 135, C₂₃ = 47.6, C₃₃ = 117, C₄₄ = 16.7, C₅₅ = 34.8, C₆₆ = 23.0.", "A polycrystal, by Hill's mean: bulk modulus 77.3 GPa, shear modulus 25.9 GPa, Young's modulus 70.0 GPa, Poisson's ratio 0.35."]}, "run_times": {"this_calculation": ["The learned potential PET-OMat, finite-difference Hessian to precondition DFT's relaxation, 7 runs (20 atoms): 14 to 28 s each on 4 vCPUs (AMD EPYC), summing to 2.8 min.", "VASP, BEEF-vdW relaxation in a fixed cell for the elastic constants, 7 runs (20 atoms, 96 k-points): from 3.4 min (2 steps) to 8.8 min (9 steps) on 32 vCPUs, summing to 43 min.", "Together these used 23 vCPU-hours."]}}